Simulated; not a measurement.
{"formula": "C10H8N2S", "space_group": "P-1", "property": "orbital make-up of the electronic states", "method": {"name": "r²SCAN+rVV10, with Löwdin's projections of the states", "program": "our DFT code", "known_error": "In our tests on 61 crystals, our DFT code and VASP agreed within 0.05 eV on a centre and 1 point on a share nine times in ten, but another choice of orbitals often changes a share by 10 to 60% of itself, and typically moves a centre by 0.1 eV, or by 0.3 for an early metal's d and 0.7 for a metal's p."}, "notes": ["Our DFT code projects the states on free atoms' orbitals, made orthogonal by Löwdin's method, and our own script averages over energy, so counts and shares are approximate.", "A shell's centre is the mean energy of the middle 80% of its filled states, over all its element's atoms, and its marks are the means around their 10% and 90% points. Its count includes its share of the bonds, so a formally empty shell has one too.", "Energies are from the valence-band top, and states are counted down to −12 eV. A shell may have gaps between its marks, so its centre is a mean and needn't be a level. Weight in a distant band can pull a mark far out, and the centre too.", "The shares of the highest filled and the lowest empty state are means over any states that are degenerate with them. Those within 0.3 eV can differ, since a flatter band nearby can outweigh that state.", "The rest of the states lies in shells that aren't named, such as most elements' outer s, or in no orbital, as between the atoms.", "The remaining notes are on the crystal's structure and ground state.", "In a crystal of molecules, the gap in r²SCAN+rVV10 was typically 35 to 45% narrower than by G₀W₀ in our tests."], "caution": "Some of these results are doubtful; see the notes after them.", "values": {"filled_shells": {"C 2p": {"electrons_per_atom": 2.8, "centre_eV": -4.96, "lower_mark_eV": -9.6, "upper_mark_eV": -1.2}, "H 1s": {"electrons_per_atom": 0.7, "centre_eV": -5.91, "lower_mark_eV": -10.2, "upper_mark_eV": -3.0}, "N 2p": {"electrons_per_atom": 3.6, "centre_eV": -3.36, "lower_mark_eV": -9.3, "upper_mark_eV": -0.5}, "S 3p": {"electrons_per_atom": 3.9, "centre_eV": -2.93, "lower_mark_eV": -7.3, "upper_mark_eV": -0.2}}, "shares_within_0.3_eV_of_the_valence_band_top_percent": {"S 3p": 53, "C 2p": 29, "N 2p": 15, "the rest": 2}, "shares_within_0.3_eV_of_the_conduction_band_bottom_percent": {"C 2p": 66, "N 2p": 24, "S 3p": 1, "the rest": 9}, "shares_of_the_highest_filled_state_percent": {"S 3p": 56, "C 2p": 29, "N 2p": 13, "the rest": 1}, "shares_of_the_lowest_empty_state_percent": {"C 2p": 62, "N 2p": 25, "S 3p": 2, "H 1s": 1, "the rest": 10}}, "structure": {"cell": {"a": 5.575, "b": 8.06, "c": 10.296, "alpha": 105.11, "beta": 105.92, "gamma": 97.87}, "sites": [["C", "2i", 0.0085, 0.4172, 0.2344], ["C", "2i", 0.0652, 0.7484, 0.5756], ["C", "2i", 0.1145, 0.9139, 0.1996], ["C", "2i", 0.1773, 0.8523, 0.0773], ["C", "2i", 0.2028, 0.4249, 0.3552], ["C", "2i", 0.2348, 0.6824, 0.7915], ["C", "2i", 0.2731, 0.765, 0.6937], ["C", "2i", 0.3862, 0.7734, 0.0852], ["C", "2i", 0.444, 0.8295, 0.3335], ["C", "2i", 0.4779, 0.2385, 0.7827], ["H", "2i", 0.0478, 0.0242, 0.8047], ["H", "2i", 0.0471, 0.4861, 0.1623], ["H", "2i", 0.0897, 0.8148, 0.4991], ["H", "2i", 0.0642, 0.8655, 0.9784], ["H", "2i", 0.3144, 0.2989, 0.7693], ["H", "2i", 0.3949, 0.5013, 0.3789], ["H", "2i", 0.4595, 0.842, 0.7091], ["H", "2i", 0.4505, 0.1781, 0.5634], ["N", "2i", 0.1694, 0.3436, 0.449], ["N", "2i", 0.2427, 0.9042, 0.3267], ["S", "2i", 0.4976, 0.699, 0.941]], "relaxed_in": "r²SCAN+rVV10", "starting_structure": "a measured one from the Crystallography Open Database"}, "ground_state": {"method": "r²SCAN+rVV10", "program": "our DFT code", "energy_above_hull_meV_per_atom": 253, "magnetic_order": "none"}, "notes_on_the_results": {"notes": ["What a shell has below the lowest energy that is counted, as in the 2s bands of N, O and F, is left out, so its count can be short. That limit may run through a band here, so the marks and centres of H 1s may depend on it."]}, "run_times": {"this_property": ["Our DFT code, r²SCAN+rVV10 single point with density of states (42 atoms, 60 k-points, 528-point k-mesh for the density of states): 88 s on 16 vCPUs (AMD EPYC)."]}}